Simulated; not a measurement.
{"formula": "Rb6I3Br2Cl", "space_group": "C2/m", "property": "effective masses", "method": {"name": "r²SCAN+rVV10 without spin–orbit coupling or phonons, as the bare bands' conductivity masses, averaged over each edge's carriers at 300 K", "program": "The DFT code and BoltzTraP2 26.3.1", "known_error": "We have no test on bands as narrow as its holes', whose masses depend strongly on the functional, and whose real carriers often hop as small polarons, while in our tests the electrons' masses of 12 semiconductors were 8% off HSE06's."}, "notes": ["A carrier's mass is the harmonic mean over directions.", "The distance to the next band is the least at one k-point, among the states within 0.1 eV of the edge.", "Spin–orbit coupling on its heavy atoms can change the masses markedly.", "The remaining notes are on the crystal's structure and ground state.", "The gap of a halide in r²SCAN+rVV10 is typically 25 to 35% too narrow, by our tests.", "With spin–orbit coupling a gap in r²SCAN+rVV10 is usually too narrow, so it needn't be nearer the real one than the gap without."], "values": {"electron_mass_mₑ": 0.38, "electron_masses_by_direction_mₑ": {"at 20° from [10−1]": 0.36, "at 21° from [101]": 0.38, "along b": 0.39}, "electron_density_of_states_mass_mₑ": 0.37, "effective_density_of_conduction_states_at_300_K_per_cm3": 5.7e+18, "conduction_bottom_at": "Γ", "distance_to_the_next_conduction_band_eV": 0.98, "hole_mass_mₑ": 4.1, "hole_masses_by_direction_mₑ": {"along b": 2.5, "at 22° from [101]": 3.3, "at 19° from [10−1]": 28}, "hole_density_of_states_mass_mₑ": 5.7, "effective_density_of_valence_states_at_300_K_per_cm3": 3.4e+20, "valence_top_at": "Γ", "distance_to_the_next_valence_band_eV": 0.0}, "structure": {"cell": {"a": 21.654, "b": 4.958, "c": 9.944, "beta": 103.46}, "sites": [["Rb", "4i", 0.1588, 0, 0.591], ["Rb", "4i", 0.1709, 0, 0.0735], ["Rb", "4i", 0.4973, 0, 0.2686], ["I", "2a", 0, 0, 0], ["I", "4i", 0.3316, 0, 0.6653], ["Br", "4i", 0.3345, 0, 0.1681], ["Cl", "2c", 0, 0, 0.5]], "relaxed_in": "r²SCAN+rVV10", "starting_structure": "a calculated one from the Alexandria database"}, "ground_state": {"method": "r²SCAN+rVV10", "program": "dft", "energy_above_hull_meV_per_atom": 11, "magnetic_order": "none"}, "run_times": {"this_property": ["r²SCAN+rVV10 single point with band energies, 6 runs (12 atoms, 24 k-points): from 7 s (bands at 18 k-points) to 36 s (bands at 320 k-points) on 16 vCPUs (Intel Xeon), summing to 2.6 min.", "r²SCAN+rVV10 single point with band energies (12 atoms, 24 k-points, bands at 1 k-point): 12 s on 4 vCPUs (Intel Xeon).", "BoltzTraP2, band interpolation and Boltzmann transport (12 atoms, 9 bands, 540 irreducible k-points): 23 s on 4 vCPUs (AMD EPYC).", "Together these used 45 vCPU-minutes."]}}